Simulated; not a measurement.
{"material": "amorphous Al₀.₈Si₀.₂O₁.₆ on InGaAs₂", "family": "amorphous insulators on silicon, germanium and other cubic channels", "design": {"channel": "InGaAs2", "host": "Al", "guest": "Si", "share": 0.2, "nitrogen": 0}, "what": "band alignment of amorphous Al₀.₈Si₀.₂O₁.₆ and InGaAs₂(001), as the mean of 10 stacks", "method": "A stack is periodic, with two abrupt interfaces on InGaAs₂(001), and has no native oxide, interlayer or hydrogen. No fixed charge is added. Both of the channel's faces end in Ga and In. The insulator has just enough extra anions to take the electrons of the faces' cut bonds. The channel is an unstrained, ordered cell of eight atoms, and not a random alloy. The insulator was melted and quenched between the faces by the learned potential PET-MAD, with every mass set to 25 u, under restraints that keep the channel whole, its back bonds free of anions, the anions apart and the film unpolarised. Then r²SCAN relaxed it for up to about eight steps at one k-point, with the channel's inner planes held, and lined up the two sides by the potentials at their atoms. The insulator's edges are medians over 6 cells of the glass alone, which PET-MAD quenched and r²SCAN relaxed. They are from PBE0 with 1/ε∞ of exact exchange, in one snapshot of PET-MAD's zero-point and 300 K vibrations. The channel's edges are HSE06's at r²SCAN's lattice, with the valence edge raised as spin–orbit coupling raises r²SCAN's. The code is our DFT code, but for the channel's lattice and spin–orbit shift and the glass's ε∞, which are VASP's. VASP is version 6.6.1, in our patched build r9 for the channel, and our patched build r10 for the permittivity. Stacks and cells of the glass are tested by their structures, with limits of our own, and those that fail are left out of the means. A stack fails if no chain of bonds leads through its insulator, if it holds a molecule of N₂, or if it partly crystallised. A cell of the glass fails for either of the last two reasons, and also counts as partly crystallised if neighbouring cations' bond-order vectors q₆ overlap by over 0.5 on average. One with a bond between two anions is also run in r²SCAN on 2×2×2 k-points, and fails unless it has a gap of at least 0.5 eV there. Any that fail several tests are counted under only one. The method's own check against measurements was made without these tests. PET-MAD gives forces in two ways, as the gradient of its energy and by a quicker direct prediction, which needn't agree with it. The glass alone was quenched with the gradient. The stacks, and the glasses in the method's own check against measurements, were quenched with the direct forces. On average, the middles of the stacks' films are 92% as dense as the glass. The optical permittivity is from r²SCAN in VASP.", "check_against_measurements": {"summary": "This method failed its check, against internal photoemission from one group on 12 channels and photoemission from seven groups on silicon. Between channels, a change in the insulator's conduction edge over the channel's valence edge was 0.68 eV off (root mean square), where 0.5 was allowed and predicting no change gives 0.70. A change of insulator was 0.69 eV off for electrons, against 0.64, and 0.87 for holes, against 0.92. Without silica, both were about twice as far off as predicting no change. Against internal photoemission, the conduction edges of insulators other than silica lay 0.5 eV too low on silicon, on average, and 0.5 eV too high on germanium. Barriers for holes were 0.7 eV too high on average, and Al₂O₃'s and HfO₂'s on silicon 0.9 to 2.3 eV too high. Nine of the alloy channels weren't compared, SiGe among them. The channel's gap, which the barrier for electrons subtracts, is unchecked, as are the density, the permittivity and the bonds.", "properties": {}}, "caveats": ["The potential feels no long-range field, and it sets where the ions near the interface end up, and so the interface's dipole. Melting eight pairs again in r²SCAN moved their mean barriers by up to 0.7 eV, and the standard errors leave that out.", "A stack has a gap if r²SCAN gives it over 0.3 eV at its one k-point. The others are averaged in, and the mean is unsound if they are the majority.", "By our own rule, a cell is partly crystallised if its cations' strongest Bragg peak is over half a perfect crystal's. Glassy ones have 0.15 to 0.4 of it, and some lie between.", "The hybrid's gaps of these glasses can miss those of real films by about 2 eV either way. Silica's is 9.9 eV against a measured 8.9 (Afanas'ev and Stesmans, 2000)."], "against_photoemission": "This very pair wasn't compared. In the check's Al₂O₃ on InGaAs₂, the insulator's conduction edge over the channel's valence edge is 0.27 eV below one group's measured value, and the barrier for holes is 1.33 eV above what follows from that group's gap of the insulator. This design may miss by another amount.", "percent_of_stacks_with_a_gap": 100.0, "channel_gap_ev": 0.52, "values": {"electron_barrier_ev": 3.642, "hole_barrier_ev": 3.464, "insulator_gap_ev": 7.627, "density_g_cm3": 2.727, "optical_permittivity": 2.516}, "standard_errors_of_sampling": {"electron_barrier_ev": 0.131, "hole_barrier_ev": 0.179, "insulator_gap_ev": 0.131, "density_g_cm3": 0.064, "optical_permittivity": 0.04}, "standard_deviation_between_stacks_ev": 0.402, "with_the_glass_edges_from": {"r2scan": {"electron_barrier_ev": 2.705, "hole_barrier_ev": 1.373}, "hse06": {"electron_barrier_ev": 2.942, "hole_barrier_ev": 2.245}, "dielectric_dependent_pbe0_at_rest": {"electron_barrier_ev": 3.796, "hole_barrier_ev": 3.608}}, "tests_of_the_structures": {"stacks": {"calculated": 10, "passed": 10}, "cells_of_the_glass": {"calculated": 6, "passed": 6}}, "definitions": "The barrier for holes is the channel's valence edge less the insulator's, and that for electrons is the insulator's conduction edge less the channel's. By our own rule, the glass's valence edge passes over one filled level for every 20 anions, which in oxides usually puts it 0.2 to 0.7 eV under the highest, and with nitrogen can put it further. Its conduction edge passes over up to as many empty levels that are spread over fewer than ten atoms.", "run_times": ["r²SCAN and HSE06 on the channel's crystal in our DFT code (8 atoms): 279 s on 16 vCPUs (AMD EPYC).", "melt and quench of the insulator on the channel with PET-MAD, 10 runs (269 atoms): 1,323 to 1,539 s each on 16 vCPUs (AMD EPYC).", "r²SCAN relaxation of the stack in our DFT code, 10 runs (269 atoms): 243 to 863 s each on 16 vCPUs (AMD EPYC, Intel Xeon).", "melt, quench and vibrations of the glass with PET-MAD, on its energy's gradient, 6 runs (117 atoms): 5,749 to 5,872 s each on 4 vCPUs (AMD EPYC).", "r²SCAN relaxation of the glass in our DFT code, 6 runs (117 atoms): 71 to 146 s each on 16 vCPUs (AMD EPYC).", "levels of the glass in our DFT code, once with HSE06 and twice with dielectric-dependent PBE0, 6 runs (117 atoms): 137 to 496 s each on 16 vCPUs (AMD EPYC, Intel Xeon)."]}